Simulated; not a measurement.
{"material": "amorphous SiO₂/largely crystalline HfO₂ with an oxide layer of 75% Sc and 25% Nb", "family": "dipole layers between amorphous silica and largely crystalline hafnia", "design": {"dopant": "Sc", "codopant": "Nb", "share": 25}, "added_cations_1e14_per_cm2": {"Nb": 1.81, "Sc": 5.44}, "method": "Learned potentials made this structure. NEP89 quenched the two films, and PET-MAD relaxed them, and then, with every mass set to 25 u, melted the middle of the stack at 5000 K, held it at 3200 K for 4.5 ps, cooled it to 1400 K in 9 ps and then to 100 K, and relaxed it. r²SCAN at 500 eV (PAW, Γ point, dipole correction) then relaxed it for up to 12 steps, towards 0.12 eV/Å. Atoms tagged 0 stayed where the potentials put them, and those tagged 2 moved as one body. The undoped stacks' and crystalline oxides' values were calculated beforehand in the DFT code, with the same PAW files. A threshold shift is the vacuum step of a blank, which is the same stack with a layer of HfO₂, less this stack's.", "check_against_measurements": "This method missed its check: for six elements, differences between mean shifts were 0.32 V off, where 0.25 was allowed and predicting no change gives 0.44. That supports a large change's direction, and not its size. The other quantities are unchecked. No measured shift was compared for Nb. Measured with Sc alone, in other stacks: −0.05 V for a whole film of its oxide, with fixed charge taken out (Adachi et al., ECS Transactions 11(4), 157, 2007).", "limits": "There is no silicon channel, gate metal or fixed charge, and the layer was put at the interface by hand. The potentials have no explicit long-range electrostatics. PET-MAD's energies favour large dipoles more than r²SCAN's do, so it probably exaggerates differences between layers. The slab's free faces can set its gap. The melt's height is fixed by an assumed volume for each oxide, which the added thickness mostly repeats.", "note": "This is one small glass. Its step scatters from glass to glass by 0.6 to 1.2 V, depending on the layer, so only the mean of many is a prediction. A state's shares are as the DFT code divides it among the atoms, and another division would give other shares.", "zero_of_the_shifts": "The blank only adds HfO₂ to HfO₂, which should shift nothing, yet its vacuum step lies 0.26 ± 0.05 V from that of the stack with no layer, for an unknown cause. So the zero of these shifts is unsure by about that much, and those from the blank were mostly more negative than the measured ones. This layer's mean shift is negative from the blank and positive from the stack with no layer, so the calculation doesn't show which way it moves a threshold.", "threshold_shift_of_all_cells_V": {"mean": -0.209, "standard_error": 0.058, "cells": 128, "mean_from_the_stack_with_no_layer": 0.055}, "r2SCAN": {"vacuum_step_hafnia_less_silica_eV": -1.88, "slab_gap_eV": 3.372, "highest_filled_state_shares": {"O": 0.95, "Si": 0.03, "Hf": 0.0, "Sc": 0.02, "Nb": 0.0}, "lowest_empty_state_shares": {"O": 0.29, "Si": 0.0, "Hf": 0.06, "Sc": 0.02, "Nb": 0.62}, "threshold_shift_V": 0.485, "largest_force_left_eV_per_angstrom": 0.097, "dopants": {"Nb": {"effective_coordination_number": 4.21, "oxygen_bond_angstrom": 1.922, "share_of_its_oxygens_on_Si": 0.0, "share_of_its_oxygens_on_Hf": 0.6}, "Sc": {"effective_coordination_number": 4.88, "oxygen_bond_angstrom": 2.076, "share_of_its_oxygens_on_Si": 0.25, "share_of_its_oxygens_on_Hf": 0.62}}, "Si_O_Si_bridges": 45, "oxygens_on_one_Si": 6, "O_O_bonds": 0}, "structure_from_the_learned_potentials": {"cell_angstrom": [10.5, 10.5, 29.0], "elements": "O O Si O Si O O O O O Si Si O O O O O O O Si O O Si O O O O O Si O O O O Si O Si O Si O O Si O O O Si O O O Si O Si Si Si Si Si O O O O O O O O O Si Si Si Si O Si O Si O O O Hf O O O O O O O Hf Hf O O O O O Hf Hf O O O O O O Hf Hf O O Hf O Hf O O Hf Hf O Hf Hf O O Hf O Hf O O Hf O O O O O O Hf O Hf O O Hf O O O Hf O Hf Hf O O Hf Hf O O Sc O O O O O O O O O Nb O O Nb Sc Sc O Sc Sc Sc O", "tags": "1110110010000111110001001100101010111010100110110100000000110000011111112122121211122221112122111121111112211221122212222121222211221112112221121111111111111111111111", "positions_angstrom": [[1.284, 3.386, 11.687], [10.221, 4.767, 9.52], [2.146, 0.519, 9.476], [2.556, 7.418, 8.69], [0.297, 2.093, 11.314], [7.325, 3.774, 12.353], [2.048, 0.667, 7.863], [3.734, 3.728, 5.929], [1.687, 9.504, 9.844], [0.396, 8.59, 7.645], [4.088, 7.032, 8.34], [5.14, 9.681, 6.81], [4.251, 5.845, 7.252], [2.855, 0.887, 12.851], [5.119, 10.334, 11.997], [5.117, 4.945, 17.942], [0.055, 7.406, 9.846], [0.799, 5.876, 11.723], [7.866, 5.01, 7.54], [4.957, 4.532, 6.614], [5.914, 10.472, 8.012], [8.245, 0.016, 9.308], [1.022, 4.642, 8.503], [4.654, 8.32, 7.55], [6.914, 1.652, 10.76], [6.236, 8.866, 10.07], [7.579, 8.41, 7.841], [7.849, 2.363, 8.28], [7.285, 0.833, 14.894], [9.134, 9.117, 5.768], [0.106, 1.202, 12.624], [1.551, 3.405, 7.591], [7.094, 4.367, 9.864], [1.189, 8.236, 8.993], [8.645, 10.426, 14.934], [10.112, 6.032, 10.577], [4.425, 7.849, 11.78], [7.139, 3.821, 8.36], [3.384, 5.345, 11.805], [9.204, 5.132, 5.397], [1.956, 4.793, 11.244], [6.347, 9.361, 5.735], [3.873, 10.435, 6.137], [2.196, 4.843, 9.616], [5.688, 8.897, 11.604], [7.524, 7.031, 5.654], [6.024, 5.834, 11.796], [1.021, 1.487, 10.017], [2.306, 0.413, 6.279], [3.529, 0.918, 10.231], [7.704, 5.474, 5.992], [7.001, 9.549, 8.835], [0.225, 5.644, 5.785], [2.143, 3.384, 6.049], [7.676, 8.526, 6.216], [5.615, 3.677, 7.831], [6.231, 4.824, 5.585], [2.024, 1.841, 5.546], [4.745, 6.416, 9.66], [9.334, 2.317, 10.591], [0.423, 7.21, 5.329], [0.58, 5.734, 7.379], [1.295, 9.807, 5.614], [1.266, 4.502, 5.22], [0.193, 8.676, 6.054], [4.587, 6.325, 11.268], [7.314, 5.009, 11.309], [8.161, 1.591, 9.728], [8.66, 5.941, 11.289], [6.561, 2.341, 12.183], [4.928, 2.381, 12.129], [4.042, 1.022, 11.804], [9.218, 6.887, 21.945], [2.188, 0.005, 18.313], [7.469, 9.64, 23.719], [5.721, 8.351, 23.339], [4.059, 0.134, 20.073], [2.223, 4.367, 21.755], [7.253, 5.363, 16.691], [3.972, 1.957, 23.777], [1.886, 9.036, 14.53], [7.461, 2.961, 19.76], [7.421, 8.166, 16.184], [9.225, 3.109, 23.343], [0.47, 0.523, 22.244], [5.726, 4.359, 21.758], [0.474, 1.957, 23.772], [9.104, 10.433, 18.014], [0.347, 0.235, 20.049], [7.499, 0.253, 20.106], [9.219, 8.352, 23.337], [9.198, 9.256, 19.704], [3.966, 9.642, 23.713], [7.47, 7.2, 23.765], [7.338, 5.5, 19.689], [9.189, 7.801, 18.051], [5.676, 2.458, 18.07], [9.258, 2.472, 18.054], [7.47, 5.768, 22.239], [7.506, 1.419, 18.353], [4.087, 8.095, 19.86], [0.57, 5.443, 20.085], [5.862, 9.147, 19.766], [3.85, 2.838, 19.785], [2.324, 9.208, 19.796], [3.968, 7.202, 23.765], [3.97, 4.397, 23.711], [2.206, 4.008, 19.585], [0.436, 1.253, 18.24], [0.466, 9.643, 23.709], [3.969, 5.77, 22.239], [2.323, 9.215, 16.491], [2.204, 5.292, 17.933], [7.474, 1.955, 23.78], [3.971, 0.523, 22.251], [0.472, 4.398, 23.706], [3.988, 6.649, 18.324], [5.724, 9.61, 21.76], [2.221, 6.89, 21.941], [5.725, 3.106, 23.345], [2.223, 1.638, 21.957], [1.614, 2.472, 15.044], [5.72, 6.884, 21.949], [3.926, 5.44, 20.096], [2.218, 9.613, 21.755], [9.223, 4.362, 21.755], [2.223, 3.109, 23.341], [5.724, 1.634, 21.964], [5.552, 9.066, 16.49], [0.649, 0.046, 16.374], [9.221, 1.638, 21.959], [7.472, 0.521, 22.252], [0.454, 8.158, 19.854], [9.626, 7.941, 14.409], [3.999, 7.768, 16.427], [2.219, 8.354, 23.334], [2.291, 7.867, 18.243], [5.559, 3.937, 19.642], [0.47, 5.772, 22.233], [7.475, 4.396, 23.713], [9.214, 9.613, 21.758], [9.298, 3.956, 19.567], [0.509, 6.707, 18.381], [0.471, 7.202, 23.761], [6.188, 10.1, 14.889], [0.917, 7.222, 14.514], [2.107, 2.633, 17.743], [1.578, 5.325, 15.15], [3.943, 10.444, 16.542], [6.03, 10.28, 18.07], [7.56, 8.145, 19.989], [0.677, 7.696, 16.469], [5.885, 7.571, 18.18], [0.53, 2.873, 19.755], [7.112, 1.583, 13.492], [2.302, 3.836, 15.994], [6.909, 8.466, 12.526], [9.445, 5.34, 18.118], [7.64, 6.521, 18.034], [7.793, 8.627, 14.185], [5.934, 3.745, 16.465], [7.14, 1.877, 16.14], [3.932, 1.216, 18.326], [1.36, 0.674, 14.023], [9.574, 9.109, 16.315], [4.126, 3.772, 15.662]]}, "structure_after_r2SCAN": {"cell_angstrom": [10.5, 10.5, 29.0], "elements": "O O Si O Si O O O O O Si Si O O O O O O O Si O O Si O O O O O Si O O O O Si O Si O Si O O Si O O O Si O O O Si O Si Si Si Si Si O O O O O O O O O Si Si Si Si O Si O Si O O O Hf O O O O O O O Hf Hf O O O O O Hf Hf O O O O O O Hf Hf O O Hf O Hf O O Hf Hf O Hf Hf O O Hf O Hf O O Hf O O O O O O Hf O Hf O O Hf O O O Hf O Hf Hf O O Hf Hf O O Sc O O O O O O O O O Nb O O Nb Sc Sc O Sc Sc Sc O", "tags": "1110110010000111110001001100101010111010100110110100000000110000011111112122121211122221112122111121111112211221122212222121222211221112112221121111111111111111111111", "positions_angstrom": [[1.241, 3.413, 11.727], [10.232, 4.771, 9.541], [2.206, 0.504, 9.472], [2.556, 7.418, 8.69], [0.345, 2.075, 11.295], [7.37, 3.709, 12.34], [2.048, 0.667, 7.863], [3.734, 3.728, 5.929], [1.661, 9.517, 9.842], [0.396, 8.59, 7.645], [4.088, 7.032, 8.34], [5.14, 9.681, 6.81], [4.251, 5.845, 7.252], [2.902, 0.841, 12.788], [5.202, 10.262, 12.037], [5.381, 4.661, 17.599], [0.062, 7.408, 9.867], [0.824, 5.9, 11.748], [7.866, 5.01, 7.54], [4.957, 4.532, 6.614], [5.914, 10.472, 8.012], [8.273, -0.018, 9.29], [1.022, 4.642, 8.503], [4.654, 8.32, 7.55], [6.928, 1.646, 10.663], [6.199, 8.852, 10.029], [7.579, 8.41, 7.841], [7.849, 2.363, 8.28], [7.577, 0.606, 14.643], [9.134, 9.117, 5.768], [0.142, 1.141, 12.563], [1.551, 3.405, 7.591], [7.106, 4.368, 9.862], [1.189, 8.236, 8.993], [8.944, 10.218, 14.649], [10.119, 6.034, 10.592], [4.451, 7.8, 11.788], [7.139, 3.821, 8.36], [3.385, 5.324, 11.811], [9.204, 5.132, 5.397], [1.958, 4.778, 11.252], [6.347, 9.361, 5.735], [3.873, 10.435, 6.137], [2.19, 4.836, 9.628], [5.723, 8.827, 11.579], [7.524, 7.031, 5.654], [6.015, 5.747, 11.811], [1.184, 1.569, 10.032], [2.306, 0.413, 6.279], [3.632, 0.795, 10.203], [7.704, 5.474, 5.992], [7.001, 9.549, 8.835], [0.225, 5.644, 5.785], [2.143, 3.384, 6.049], [7.676, 8.526, 6.216], [5.615, 3.677, 7.831], [6.231, 4.824, 5.585], [2.024, 1.841, 5.546], [4.745, 6.399, 9.659], [9.396, 2.254, 10.528], [0.423, 7.21, 5.329], [0.58, 5.734, 7.379], [1.295, 9.807, 5.614], [1.266, 4.502, 5.22], [0.193, 8.676, 6.054], [4.601, 6.28, 11.264], [7.329, 4.966, 11.318], [8.203, 1.561, 9.68], [8.674, 5.909, 11.319], [6.63, 2.266, 12.116], [5.003, 2.297, 12.128], [4.119, 0.937, 11.782], [9.5, 6.637, 21.62], [2.408, -0.298, 17.984], [7.75, 9.39, 23.393], [6.003, 8.101, 23.014], [4.315, -0.117, 19.739], [2.504, 4.117, 21.43], [7.534, 5.03, 16.268], [4.254, 1.707, 23.452], [2.189, 8.8, 14.233], [7.725, 2.708, 19.46], [7.702, 7.795, 15.853], [9.506, 2.858, 23.018], [0.752, 0.273, 21.919], [6.008, 4.109, 21.433], [0.756, 1.707, 23.447], [9.424, 10.198, 17.697], [0.616, 0.015, 19.752], [7.793, 0.006, 19.801], [9.501, 8.102, 23.012], [9.476, 9.006, 19.386], [4.247, 9.391, 23.388], [7.751, 6.949, 23.44], [7.632, 5.23, 19.271], [9.459, 7.556, 17.708], [5.923, 2.171, 17.785], [9.528, 2.243, 17.754], [7.752, 5.518, 21.914], [7.788, 1.168, 18.05], [4.402, 7.844, 19.528], [0.839, 5.208, 19.744], [6.188, 8.873, 19.451], [4.13, 2.603, 19.538], [2.635, 8.932, 19.472], [4.249, 6.951, 23.44], [4.252, 4.146, 23.385], [2.476, 3.744, 19.276], [0.716, 1.027, 17.96], [0.748, 9.392, 23.384], [4.25, 5.52, 21.914], [2.64, 8.932, 16.166], [2.445, 4.978, 17.558], [7.756, 1.705, 23.454], [4.252, 0.273, 21.926], [0.754, 4.148, 23.381], [4.301, 6.391, 18.004], [6.006, 9.36, 21.435], [2.503, 6.64, 21.616], [6.006, 2.855, 23.02], [2.505, 1.387, 21.631], [1.618, 2.364, 14.957], [6.002, 6.633, 21.623], [4.195, 5.201, 19.761], [2.499, 9.363, 21.43], [9.504, 4.112, 21.43], [2.505, 2.859, 23.016], [6.005, 1.384, 21.638], [5.856, 8.785, 16.204], [0.947, -0.18, 16.016], [9.503, 1.388, 21.634], [7.754, 0.27, 21.927], [0.731, 7.927, 19.514], [9.931, 7.789, 14.09], [4.289, 7.497, 16.116], [2.501, 8.103, 23.009], [2.588, 7.555, 17.949], [5.838, 3.675, 19.318], [0.751, 5.522, 21.908], [7.756, 4.146, 23.388], [9.496, 9.363, 21.433], [9.542, 3.736, 19.222], [0.774, 6.479, 18.042], [0.752, 6.952, 23.436], [6.51, 9.856, 14.655], [1.213, 7.035, 14.109], [2.444, 2.334, 17.531], [1.966, 5.179, 14.79], [4.268, 10.155, 16.32], [6.462, 9.95, 17.741], [7.862, 7.892, 19.737], [0.974, 7.468, 16.143], [6.194, 7.278, 17.869], [0.782, 2.642, 19.448], [7.309, 1.418, 13.297], [2.539, 3.703, 15.732], [6.988, 8.295, 12.376], [9.731, 5.091, 17.731], [7.937, 6.22, 17.566], [8.078, 8.4, 13.91], [6.152, 3.436, 16.137], [7.44, 1.623, 15.903], [4.115, 1.02, 18.028], [1.392, 0.55, 13.943], [9.904, 8.878, 16.005], [4.339, 3.422, 15.361]]}, "run_times": ["melt and quench of 2 cells with the learned potential PET-MAD, 64 runs (166 atoms): 2,977 to 4,756 s each on 4 vCPUs (AMD EPYC, Intel Xeon).", "r²SCAN relaxation, 128 runs (166 atoms): 106 to 1,069 s each on 16 vCPUs (AMD EPYC, Intel Xeon).", "HSE06 single point, 4 runs (166 atoms): 467 to 502 s each on 16 vCPUs (AMD EPYC)."]}